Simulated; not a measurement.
{"series": "A molecule breaks one of a surface atom's bonds (the etchant: NF₃; the proton's relay: none; the atom's end groups: F; the atom's bonds to the solid: 3; the kind of bond: one to the solid)", "what_changes": "the surface and its site, and where an atom has unlike bonds the one that breaks", "about": "These values are gathered from the members' own records, and the series may have further members that aren't given here. A pair of members is compared in the methods that have both. The methods disagree on it if two put it in opposite orders, each by more than any stated margin, and it's otherwise too close to tell if one is within that margin. Signs are counted likewise. A percentage is null where the mean size is within the margin. Agreement between methods doesn't show that they're right.", "quantities": [{"quantity": "the barrier from the lowest earlier minimum on the surface to the saddle, in eV", "methods_and_checks": [{"for": ["Si(100)-(2×1), with one F on each dimer atom; site 1; (*Si)₂(*SiF)SiF; bond to *Si (a back bond)", "α-cristobalite SiO₂(101) with 4.9 F per nm²; site 1; (*O)₃SiF; bond to *O (a back bond)"], "about": "Plane-wave PAW DFT on slabs in VASP 6.6.1, with no zero-point terms. A learned potential proposed the structures, r²SCAN+rVV10 converged them, and any other method is a single point on those. Where 17 saddles from the same search were set against experiments, mostly for small molecules on silicon and metals, r²SCAN+rVV10's energy from the gas was off by 0.38 eV on average (70% of their mean size), and too low in 16. Against seven measured activation energies of eliminations from silanes, halodisilanes and germanes in the gas, r²SCAN+rVV10 with zero-point terms was off by 0.18 eV on average (8%), and missed our mark on the changes between like reactions (0.28 eV off, or about 100% of their mean size). On those molecules ωB97M-V (7%) and CCSD(T) (5%) met our marks. The highest step of one atom's removal didn't predict the measured activation energies of eight whole etches of Si and SiO₂, and missed our mark. Three of those, all by halogens or their atoms, had a stage for which no path to a stable product was found, and the other five were off by 0.8 eV on average (about 80%). These checks, and any counts of repeated searches, are from calculations in our DFT code, another code. The quickest 26 of 28 steps that were searched afresh in both codes had the same sort of outcome, though in one a search found only a part of the path. Their r²SCAN+rVV10 barriers and other energies differed by a mean 0.018 eV (under 2%), and by at most 0.05 eV but for two reaction energies (0.13 and 0.28 eV), whose searches probably found different products. The other 2 weren't compared. RPBE has no dispersion term, so can put a state that dispersion binds, as it does a large adsorbed molecule, far too high. The methods' agreement is therefore also counted without it. A value “on a cluster” is a hybrid's on the slab, corrected to the named method on a cluster that is cut from it, and so isn't independent of that hybrid's."}, {"for": ["amorphous Si₃N₄ with 4.3 F and 4.3 NH per nm²; site 1; (*N)₃SiF; bond to *N (a back bond)"], "about": "Plane-wave PAW DFT on slabs in VASP 6.6.1, with no zero-point terms. A learned potential proposed the structures, r²SCAN+rVV10 converged them, and any other method is a single point on those. Where 17 saddles from the same search were set against experiments, mostly for small molecules on silicon and metals, r²SCAN+rVV10's energy from the gas was off by 0.38 eV on average (70% of their mean size), and too low in 16. Against seven measured activation energies of eliminations from silanes, halodisilanes and germanes in the gas, r²SCAN+rVV10 with zero-point terms was off by 0.18 eV on average (8%), and missed our mark on the changes between like reactions (0.28 eV off, or about 100% of their mean size). On those molecules ωB97M-V (7%) and CCSD(T) (5%) met our marks. The highest step of one atom's removal didn't predict the measured activation energies of eight whole etches of Si and SiO₂, and missed our mark. Three of those, all by halogens or their atoms, had a stage for which no path to a stable product was found, and the other five were off by 0.8 eV on average (about 80%). These checks, and any counts of repeated searches, are from calculations in our DFT code, another code. The quickest 26 of 28 steps that were searched afresh in both codes had the same sort of outcome, though in one a search found only a part of the path. Their r²SCAN+rVV10 barriers and other energies differed by a mean 0.018 eV (under 2%), and by at most 0.05 eV but for two reaction energies (0.13 and 0.28 eV), whose searches probably found different products. The other 2 weren't compared. RPBE has no dispersion term, so can put a state that dispersion binds, as it does a large adsorbed molecule, far too high. The methods' agreement is therefore also counted without it."}], "members": [{"member": "Si(100)-(2×1), with one F on each dimer atom; site 1; (*Si)₂(*SiF)SiF; bond to *Si (a back bond)", "note": "Its own record lists a doubt.", "r²SCAN+rVV10": 0.5, "HSE06-D3(BJ)": 0.87, "rev-vdW-DF2": 0.31, "RPBE": 0.51}, {"member": "amorphous Si₃N₄ with 4.3 F and 4.3 NH per nm²; site 1; (*N)₃SiF; bond to *N (a back bond)", "note": "No path was found. A search for the etchant's first reaction there has a record of its own."}, {"member": "α-cristobalite SiO₂(101) with 4.9 F per nm²; site 1; (*O)₃SiF; bond to *O (a back bond)", "note": "Its own record lists a doubt.", "r²SCAN+rVV10": 2.02, "HSE06-D3(BJ)": 2.59, "rev-vdW-DF2": 1.88, "RPBE": 2.12}], "agreement": {"margin": 0.03, "all methods but RPBE": {"on_each_member's_sign": {"agree": 2, "disagree": 0}, "on_each_pair's_order": {"agree": 1, "disagree": 0}}, "all methods": {"on_each_member's_sign": {"agree": 2, "disagree": 0}, "on_each_pair's_order": {"agree": 1, "disagree": 0}}, "HSE06-D3(BJ) against r²SCAN+rVV10": {"on_each_member's_sign": {"agree": 2, "disagree": 0}, "on_each_pair's_order": {"agree": 1, "disagree": 0}, "mean_difference": 0.47, "mean_absolute_difference_as_percent_of_the_mean_size": 37.3, "mean_absolute_difference_in_changes_between_members_as_percent_of_their_mean_size": 13.2}, "rev-vdW-DF2 against r²SCAN+rVV10": {"on_each_member's_sign": {"agree": 2, "disagree": 0}, "on_each_pair's_order": {"agree": 1, "disagree": 0}, "mean_difference": -0.165, "mean_absolute_difference_as_percent_of_the_mean_size": 13.1, "mean_absolute_difference_in_changes_between_members_as_percent_of_their_mean_size": 3.3}, "RPBE against r²SCAN+rVV10": {"on_each_member's_sign": {"agree": 2, "disagree": 0}, "on_each_pair's_order": {"agree": 1, "disagree": 0}, "mean_difference": 0.055, "mean_absolute_difference_as_percent_of_the_mean_size": 4.4, "mean_absolute_difference_in_changes_between_members_as_percent_of_their_mean_size": 5.9}}}, {"quantity": "the largest rise on the whole way from the reactants to the products, any desorption included, in eV", "methods_and_checks": [{"for": ["Si(100)-(2×1), with one F on each dimer atom; site 1; (*Si)₂(*SiF)SiF; bond to *Si (a back bond)", "α-cristobalite SiO₂(101) with 4.9 F per nm²; site 1; (*O)₃SiF; bond to *O (a back bond)"], "about": "Plane-wave PAW DFT on slabs in VASP 6.6.1, with no zero-point terms. A learned potential proposed the structures, r²SCAN+rVV10 converged them, and any other method is a single point on those. Where 17 saddles from the same search were set against experiments, mostly for small molecules on silicon and metals, r²SCAN+rVV10's energy from the gas was off by 0.38 eV on average (70% of their mean size), and too low in 16. Against seven measured activation energies of eliminations from silanes, halodisilanes and germanes in the gas, r²SCAN+rVV10 with zero-point terms was off by 0.18 eV on average (8%), and missed our mark on the changes between like reactions (0.28 eV off, or about 100% of their mean size). On those molecules ωB97M-V (7%) and CCSD(T) (5%) met our marks. The highest step of one atom's removal didn't predict the measured activation energies of eight whole etches of Si and SiO₂, and missed our mark. Three of those, all by halogens or their atoms, had a stage for which no path to a stable product was found, and the other five were off by 0.8 eV on average (about 80%). These checks, and any counts of repeated searches, are from calculations in our DFT code, another code. The quickest 26 of 28 steps that were searched afresh in both codes had the same sort of outcome, though in one a search found only a part of the path. Their r²SCAN+rVV10 barriers and other energies differed by a mean 0.018 eV (under 2%), and by at most 0.05 eV but for two reaction energies (0.13 and 0.28 eV), whose searches probably found different products. The other 2 weren't compared. RPBE has no dispersion term, so can put a state that dispersion binds, as it does a large adsorbed molecule, far too high. The methods' agreement is therefore also counted without it. A value “on a cluster” is a hybrid's on the slab, corrected to the named method on a cluster that is cut from it, and so isn't independent of that hybrid's."}, {"for": ["amorphous Si₃N₄ with 4.3 F and 4.3 NH per nm²; site 1; (*N)₃SiF; bond to *N (a back bond)"], "about": "Plane-wave PAW DFT on slabs in VASP 6.6.1, with no zero-point terms. A learned potential proposed the structures, r²SCAN+rVV10 converged them, and any other method is a single point on those. Where 17 saddles from the same search were set against experiments, mostly for small molecules on silicon and metals, r²SCAN+rVV10's energy from the gas was off by 0.38 eV on average (70% of their mean size), and too low in 16. Against seven measured activation energies of eliminations from silanes, halodisilanes and germanes in the gas, r²SCAN+rVV10 with zero-point terms was off by 0.18 eV on average (8%), and missed our mark on the changes between like reactions (0.28 eV off, or about 100% of their mean size). On those molecules ωB97M-V (7%) and CCSD(T) (5%) met our marks. The highest step of one atom's removal didn't predict the measured activation energies of eight whole etches of Si and SiO₂, and missed our mark. Three of those, all by halogens or their atoms, had a stage for which no path to a stable product was found, and the other five were off by 0.8 eV on average (about 80%). These checks, and any counts of repeated searches, are from calculations in our DFT code, another code. The quickest 26 of 28 steps that were searched afresh in both codes had the same sort of outcome, though in one a search found only a part of the path. Their r²SCAN+rVV10 barriers and other energies differed by a mean 0.018 eV (under 2%), and by at most 0.05 eV but for two reaction energies (0.13 and 0.28 eV), whose searches probably found different products. The other 2 weren't compared. RPBE has no dispersion term, so can put a state that dispersion binds, as it does a large adsorbed molecule, far too high. The methods' agreement is therefore also counted without it."}], "members": [{"member": "Si(100)-(2×1), with one F on each dimer atom; site 1; (*Si)₂(*SiF)SiF; bond to *Si (a back bond)", "note": "Its own record lists a doubt.", "r²SCAN+rVV10": 0.5, "HSE06-D3(BJ)": 0.87, "rev-vdW-DF2": 0.31, "RPBE": 0.77}, {"member": "amorphous Si₃N₄ with 4.3 F and 4.3 NH per nm²; site 1; (*N)₃SiF; bond to *N (a back bond)", "note": "No path was found. A search for the etchant's first reaction there has a record of its own."}, {"member": "α-cristobalite SiO₂(101) with 4.9 F per nm²; site 1; (*O)₃SiF; bond to *O (a back bond)", "note": "Its own record lists a doubt.", "r²SCAN+rVV10": 2.02, "HSE06-D3(BJ)": 2.59, "rev-vdW-DF2": 1.88, "RPBE": 2.35}], "agreement": {"margin": 0.03, "all methods but RPBE": {"on_each_member's_sign": {"agree": 2, "disagree": 0}, "on_each_pair's_order": {"agree": 1, "disagree": 0}}, "all methods": {"on_each_member's_sign": {"agree": 2, "disagree": 0}, "on_each_pair's_order": {"agree": 1, "disagree": 0}}, "HSE06-D3(BJ) against r²SCAN+rVV10": {"on_each_member's_sign": {"agree": 2, "disagree": 0}, "on_each_pair's_order": {"agree": 1, "disagree": 0}, "mean_difference": 0.47, "mean_absolute_difference_as_percent_of_the_mean_size": 37.3, "mean_absolute_difference_in_changes_between_members_as_percent_of_their_mean_size": 13.2}, "rev-vdW-DF2 against r²SCAN+rVV10": {"on_each_member's_sign": {"agree": 2, "disagree": 0}, "on_each_pair's_order": {"agree": 1, "disagree": 0}, "mean_difference": -0.165, "mean_absolute_difference_as_percent_of_the_mean_size": 13.1, "mean_absolute_difference_in_changes_between_members_as_percent_of_their_mean_size": 3.3}, "RPBE against r²SCAN+rVV10": {"on_each_member's_sign": {"agree": 2, "disagree": 0}, "on_each_pair's_order": {"agree": 1, "disagree": 0}, "mean_difference": 0.3, "mean_absolute_difference_as_percent_of_the_mean_size": 23.8, "mean_absolute_difference_in_changes_between_members_as_percent_of_their_mean_size": 3.9}}}, {"quantity": "the saddle's energy from the gas, in eV", "methods_and_checks": [{"for": ["Si(100)-(2×1), with one F on each dimer atom; site 1; (*Si)₂(*SiF)SiF; bond to *Si (a back bond)", "α-cristobalite SiO₂(101) with 4.9 F per nm²; site 1; (*O)₃SiF; bond to *O (a back bond)"], "about": "Plane-wave PAW DFT on slabs in VASP 6.6.1, with no zero-point terms. A learned potential proposed the structures, r²SCAN+rVV10 converged them, and any other method is a single point on those. Where 17 saddles from the same search were set against experiments, mostly for small molecules on silicon and metals, r²SCAN+rVV10's energy from the gas was off by 0.38 eV on average (70% of their mean size), and too low in 16. Against seven measured activation energies of eliminations from silanes, halodisilanes and germanes in the gas, r²SCAN+rVV10 with zero-point terms was off by 0.18 eV on average (8%), and missed our mark on the changes between like reactions (0.28 eV off, or about 100% of their mean size). On those molecules ωB97M-V (7%) and CCSD(T) (5%) met our marks. The highest step of one atom's removal didn't predict the measured activation energies of eight whole etches of Si and SiO₂, and missed our mark. Three of those, all by halogens or their atoms, had a stage for which no path to a stable product was found, and the other five were off by 0.8 eV on average (about 80%). These checks, and any counts of repeated searches, are from calculations in our DFT code, another code. The quickest 26 of 28 steps that were searched afresh in both codes had the same sort of outcome, though in one a search found only a part of the path. Their r²SCAN+rVV10 barriers and other energies differed by a mean 0.018 eV (under 2%), and by at most 0.05 eV but for two reaction energies (0.13 and 0.28 eV), whose searches probably found different products. The other 2 weren't compared. RPBE has no dispersion term, so can put a state that dispersion binds, as it does a large adsorbed molecule, far too high. The methods' agreement is therefore also counted without it. A value “on a cluster” is a hybrid's on the slab, corrected to the named method on a cluster that is cut from it, and so isn't independent of that hybrid's."}, {"for": ["amorphous Si₃N₄ with 4.3 F and 4.3 NH per nm²; site 1; (*N)₃SiF; bond to *N (a back bond)"], "about": "Plane-wave PAW DFT on slabs in VASP 6.6.1, with no zero-point terms. A learned potential proposed the structures, r²SCAN+rVV10 converged them, and any other method is a single point on those. Where 17 saddles from the same search were set against experiments, mostly for small molecules on silicon and metals, r²SCAN+rVV10's energy from the gas was off by 0.38 eV on average (70% of their mean size), and too low in 16. Against seven measured activation energies of eliminations from silanes, halodisilanes and germanes in the gas, r²SCAN+rVV10 with zero-point terms was off by 0.18 eV on average (8%), and missed our mark on the changes between like reactions (0.28 eV off, or about 100% of their mean size). On those molecules ωB97M-V (7%) and CCSD(T) (5%) met our marks. The highest step of one atom's removal didn't predict the measured activation energies of eight whole etches of Si and SiO₂, and missed our mark. Three of those, all by halogens or their atoms, had a stage for which no path to a stable product was found, and the other five were off by 0.8 eV on average (about 80%). These checks, and any counts of repeated searches, are from calculations in our DFT code, another code. The quickest 26 of 28 steps that were searched afresh in both codes had the same sort of outcome, though in one a search found only a part of the path. Their r²SCAN+rVV10 barriers and other energies differed by a mean 0.018 eV (under 2%), and by at most 0.05 eV but for two reaction energies (0.13 and 0.28 eV), whose searches probably found different products. The other 2 weren't compared. RPBE has no dispersion term, so can put a state that dispersion binds, as it does a large adsorbed molecule, far too high. The methods' agreement is therefore also counted without it."}], "members": [{"member": "Si(100)-(2×1), with one F on each dimer atom; site 1; (*Si)₂(*SiF)SiF; bond to *Si (a back bond)", "note": "Its own record lists a doubt.", "r²SCAN+rVV10": 0.22, "HSE06-D3(BJ)": 0.75, "rev-vdW-DF2": 0.13, "RPBE": 0.77}, {"member": "amorphous Si₃N₄ with 4.3 F and 4.3 NH per nm²; site 1; (*N)₃SiF; bond to *N (a back bond)", "note": "No path was found. A search for the etchant's first reaction there has a record of its own."}, {"member": "α-cristobalite SiO₂(101) with 4.9 F per nm²; site 1; (*O)₃SiF; bond to *O (a back bond)", "note": "Its own record lists a doubt.", "r²SCAN+rVV10": 1.78, "HSE06-D3(BJ)": 2.46, "rev-vdW-DF2": 1.72, "RPBE": 2.35}], "agreement": {"margin": 0.03, "all methods but RPBE": {"on_each_member's_sign": {"agree": 2, "disagree": 0}, "on_each_pair's_order": {"agree": 1, "disagree": 0}}, "all methods": {"on_each_member's_sign": {"agree": 2, "disagree": 0}, "on_each_pair's_order": {"agree": 1, "disagree": 0}}, "HSE06-D3(BJ) against r²SCAN+rVV10": {"on_each_member's_sign": {"agree": 2, "disagree": 0}, "on_each_pair's_order": {"agree": 1, "disagree": 0}, "mean_difference": 0.605, "mean_absolute_difference_as_percent_of_the_mean_size": 60.5, "mean_absolute_difference_in_changes_between_members_as_percent_of_their_mean_size": 9.6}, "rev-vdW-DF2 against r²SCAN+rVV10": {"on_each_member's_sign": {"agree": 2, "disagree": 0}, "on_each_pair's_order": {"agree": 1, "disagree": 0}, "mean_difference": -0.075, "mean_absolute_difference_as_percent_of_the_mean_size": 7.5, "mean_absolute_difference_in_changes_between_members_as_percent_of_their_mean_size": 1.9}, "RPBE against r²SCAN+rVV10": {"on_each_member's_sign": {"agree": 2, "disagree": 0}, "on_each_pair's_order": {"agree": 1, "disagree": 0}, "mean_difference": 0.56, "mean_absolute_difference_as_percent_of_the_mean_size": 56.0, "mean_absolute_difference_in_changes_between_members_as_percent_of_their_mean_size": 1.3}}}, {"quantity": "the adsorption energy, in eV", "methods_and_checks": [{"for": ["Si(100)-(2×1), with one F on each dimer atom; site 1; (*Si)₂(*SiF)SiF; bond to *Si (a back bond)", "α-cristobalite SiO₂(101) with 4.9 F per nm²; site 1; (*O)₃SiF; bond to *O (a back bond)"], "about": "Plane-wave PAW DFT on slabs in VASP 6.6.1, with no zero-point terms. A learned potential proposed the structures, r²SCAN+rVV10 converged them, and any other method is a single point on those. Where 17 saddles from the same search were set against experiments, mostly for small molecules on silicon and metals, r²SCAN+rVV10's energy from the gas was off by 0.38 eV on average (70% of their mean size), and too low in 16. Against seven measured activation energies of eliminations from silanes, halodisilanes and germanes in the gas, r²SCAN+rVV10 with zero-point terms was off by 0.18 eV on average (8%), and missed our mark on the changes between like reactions (0.28 eV off, or about 100% of their mean size). On those molecules ωB97M-V (7%) and CCSD(T) (5%) met our marks. The highest step of one atom's removal didn't predict the measured activation energies of eight whole etches of Si and SiO₂, and missed our mark. Three of those, all by halogens or their atoms, had a stage for which no path to a stable product was found, and the other five were off by 0.8 eV on average (about 80%). These checks, and any counts of repeated searches, are from calculations in our DFT code, another code. The quickest 26 of 28 steps that were searched afresh in both codes had the same sort of outcome, though in one a search found only a part of the path. Their r²SCAN+rVV10 barriers and other energies differed by a mean 0.018 eV (under 2%), and by at most 0.05 eV but for two reaction energies (0.13 and 0.28 eV), whose searches probably found different products. The other 2 weren't compared. RPBE has no dispersion term, so can put a state that dispersion binds, as it does a large adsorbed molecule, far too high. The methods' agreement is therefore also counted without it. A value “on a cluster” is a hybrid's on the slab, corrected to the named method on a cluster that is cut from it, and so isn't independent of that hybrid's."}, {"for": ["amorphous Si₃N₄ with 4.3 F and 4.3 NH per nm²; site 1; (*N)₃SiF; bond to *N (a back bond)"], "about": "Plane-wave PAW DFT on slabs in VASP 6.6.1, with no zero-point terms. A learned potential proposed the structures, r²SCAN+rVV10 converged them, and any other method is a single point on those. Where 17 saddles from the same search were set against experiments, mostly for small molecules on silicon and metals, r²SCAN+rVV10's energy from the gas was off by 0.38 eV on average (70% of their mean size), and too low in 16. Against seven measured activation energies of eliminations from silanes, halodisilanes and germanes in the gas, r²SCAN+rVV10 with zero-point terms was off by 0.18 eV on average (8%), and missed our mark on the changes between like reactions (0.28 eV off, or about 100% of their mean size). On those molecules ωB97M-V (7%) and CCSD(T) (5%) met our marks. The highest step of one atom's removal didn't predict the measured activation energies of eight whole etches of Si and SiO₂, and missed our mark. Three of those, all by halogens or their atoms, had a stage for which no path to a stable product was found, and the other five were off by 0.8 eV on average (about 80%). These checks, and any counts of repeated searches, are from calculations in our DFT code, another code. The quickest 26 of 28 steps that were searched afresh in both codes had the same sort of outcome, though in one a search found only a part of the path. Their r²SCAN+rVV10 barriers and other energies differed by a mean 0.018 eV (under 2%), and by at most 0.05 eV but for two reaction energies (0.13 and 0.28 eV), whose searches probably found different products. The other 2 weren't compared. RPBE has no dispersion term, so can put a state that dispersion binds, as it does a large adsorbed molecule, far too high. The methods' agreement is therefore also counted without it."}], "members": [{"member": "Si(100)-(2×1), with one F on each dimer atom; site 1; (*Si)₂(*SiF)SiF; bond to *Si (a back bond)", "note": "Its own record lists a doubt.", "r²SCAN+rVV10": -0.28, "HSE06-D3(BJ)": -0.12, "rev-vdW-DF2": -0.18, "RPBE": 0.26, "ωB97M-V on a cluster": -0.15}, {"member": "amorphous Si₃N₄ with 4.3 F and 4.3 NH per nm²; site 1; (*N)₃SiF; bond to *N (a back bond)", "note": "Its own record lists a doubt. A search for the etchant's first reaction there has a record of its own.", "r²SCAN+rVV10": -0.27, "HSE06-D3(BJ)": -0.18, "rev-vdW-DF2": -0.21, "RPBE": 0.14}, {"member": "α-cristobalite SiO₂(101) with 4.9 F per nm²; site 1; (*O)₃SiF; bond to *O (a back bond)", "note": "Its own record lists a doubt.", "r²SCAN+rVV10": -0.24, "CCSD(T) on a cluster": -0.14, "HSE06-D3(BJ)": -0.13, "rev-vdW-DF2": -0.16, "RPBE": 0.23, "ωB97M-V on a cluster": -0.15}], "agreement": {"margin": 0.03, "all methods but RPBE and ωB97M-V on a cluster and CCSD(T) on a cluster": {"on_each_member's_sign": {"agree": 3, "disagree": 0}, "on_each_pair's_order": {"agree": 0, "disagree": 0, "too_close_to_tell": 3}}, "all methods": {"on_each_member's_sign": {"agree": 0, "disagree": 3}, "on_each_pair's_order": {"agree": 0, "disagree": 0, "too_close_to_tell": 3}}, "HSE06-D3(BJ) against r²SCAN+rVV10": {"on_each_member's_sign": {"agree": 3, "disagree": 0}, "on_each_pair's_order": {"agree": 0, "disagree": 0, "too_close_to_tell": 3}, "mean_difference": 0.12, "mean_absolute_difference_as_percent_of_the_mean_size": 45.6, "mean_absolute_difference_in_changes_between_members_as_percent_of_their_mean_size": null}, "rev-vdW-DF2 against r²SCAN+rVV10": {"on_each_member's_sign": {"agree": 3, "disagree": 0}, "on_each_pair's_order": {"agree": 0, "disagree": 0, "too_close_to_tell": 3}, "mean_difference": 0.08, "mean_absolute_difference_as_percent_of_the_mean_size": 30.4, "mean_absolute_difference_in_changes_between_members_as_percent_of_their_mean_size": null}, "RPBE against r²SCAN+rVV10": {"on_each_member's_sign": {"agree": 0, "disagree": 3}, "on_each_pair's_order": {"agree": 0, "disagree": 0, "too_close_to_tell": 3}, "mean_difference": 0.473, "mean_absolute_difference_as_percent_of_the_mean_size": 179.7, "mean_absolute_difference_in_changes_between_members_as_percent_of_their_mean_size": null}, "ωB97M-V on a cluster against r²SCAN+rVV10": {"on_each_member's_sign": {"agree": 2, "disagree": 0}, "on_each_pair's_order": {"agree": 0, "disagree": 0, "too_close_to_tell": 1}, "mean_difference": 0.11, "mean_absolute_difference_as_percent_of_the_mean_size": 42.3, "mean_absolute_difference_in_changes_between_members_as_percent_of_their_mean_size": 100.0}}}, {"quantity": "the reaction energy, in eV", "methods_and_checks": [{"for": ["Si(100)-(2×1), with one F on each dimer atom; site 1; (*Si)₂(*SiF)SiF; bond to *Si (a back bond)", "α-cristobalite SiO₂(101) with 4.9 F per nm²; site 1; (*O)₃SiF; bond to *O (a back bond)"], "about": "Plane-wave PAW DFT on slabs in VASP 6.6.1, with no zero-point terms. A learned potential proposed the structures, r²SCAN+rVV10 converged them, and any other method is a single point on those. Where 17 saddles from the same search were set against experiments, mostly for small molecules on silicon and metals, r²SCAN+rVV10's energy from the gas was off by 0.38 eV on average (70% of their mean size), and too low in 16. Against seven measured activation energies of eliminations from silanes, halodisilanes and germanes in the gas, r²SCAN+rVV10 with zero-point terms was off by 0.18 eV on average (8%), and missed our mark on the changes between like reactions (0.28 eV off, or about 100% of their mean size). On those molecules ωB97M-V (7%) and CCSD(T) (5%) met our marks. The highest step of one atom's removal didn't predict the measured activation energies of eight whole etches of Si and SiO₂, and missed our mark. Three of those, all by halogens or their atoms, had a stage for which no path to a stable product was found, and the other five were off by 0.8 eV on average (about 80%). These checks, and any counts of repeated searches, are from calculations in our DFT code, another code. The quickest 26 of 28 steps that were searched afresh in both codes had the same sort of outcome, though in one a search found only a part of the path. Their r²SCAN+rVV10 barriers and other energies differed by a mean 0.018 eV (under 2%), and by at most 0.05 eV but for two reaction energies (0.13 and 0.28 eV), whose searches probably found different products. The other 2 weren't compared. RPBE has no dispersion term, so can put a state that dispersion binds, as it does a large adsorbed molecule, far too high. The methods' agreement is therefore also counted without it. A value “on a cluster” is a hybrid's on the slab, corrected to the named method on a cluster that is cut from it, and so isn't independent of that hybrid's."}, {"for": ["amorphous Si₃N₄ with 4.3 F and 4.3 NH per nm²; site 1; (*N)₃SiF; bond to *N (a back bond)"], "about": "Plane-wave PAW DFT on slabs in VASP 6.6.1, with no zero-point terms. A learned potential proposed the structures, r²SCAN+rVV10 converged them, and any other method is a single point on those. Where 17 saddles from the same search were set against experiments, mostly for small molecules on silicon and metals, r²SCAN+rVV10's energy from the gas was off by 0.38 eV on average (70% of their mean size), and too low in 16. Against seven measured activation energies of eliminations from silanes, halodisilanes and germanes in the gas, r²SCAN+rVV10 with zero-point terms was off by 0.18 eV on average (8%), and missed our mark on the changes between like reactions (0.28 eV off, or about 100% of their mean size). On those molecules ωB97M-V (7%) and CCSD(T) (5%) met our marks. The highest step of one atom's removal didn't predict the measured activation energies of eight whole etches of Si and SiO₂, and missed our mark. Three of those, all by halogens or their atoms, had a stage for which no path to a stable product was found, and the other five were off by 0.8 eV on average (about 80%). These checks, and any counts of repeated searches, are from calculations in our DFT code, another code. The quickest 26 of 28 steps that were searched afresh in both codes had the same sort of outcome, though in one a search found only a part of the path. Their r²SCAN+rVV10 barriers and other energies differed by a mean 0.018 eV (under 2%), and by at most 0.05 eV but for two reaction energies (0.13 and 0.28 eV), whose searches probably found different products. The other 2 weren't compared. RPBE has no dispersion term, so can put a state that dispersion binds, as it does a large adsorbed molecule, far too high. The methods' agreement is therefore also counted without it."}], "members": [{"member": "Si(100)-(2×1), with one F on each dimer atom; site 1; (*Si)₂(*SiF)SiF; bond to *Si (a back bond)", "note": "Its own record lists a doubt. It's to the lowest product found, which is at another bond or site than the path. The path's own is -1.90 eV in r²SCAN+rVV10.", "r²SCAN+rVV10": -2.42, "HSE06-D3(BJ)": -2.01, "rev-vdW-DF2": -2.15, "RPBE": -0.99}, {"member": "amorphous Si₃N₄ with 4.3 F and 4.3 NH per nm²; site 1; (*N)₃SiF; bond to *N (a back bond)", "note": "Its own record lists a doubt. A search for the etchant's first reaction there has a record of its own.", "r²SCAN+rVV10": -1.9, "HSE06-D3(BJ)": -1.55, "rev-vdW-DF2": -1.66, "RPBE": -0.72}, {"member": "α-cristobalite SiO₂(101) with 4.9 F per nm²; site 1; (*O)₃SiF; bond to *O (a back bond)", "note": "Its own record lists a doubt.", "r²SCAN+rVV10": 0.03, "CCSD(T) on a cluster": 0.16, "HSE06-D3(BJ)": 0.26, "rev-vdW-DF2": 0.23, "RPBE": 1.06, "ωB97M-V on a cluster": 0.19}], "agreement": {"margin": 0.03, "all methods but RPBE and CCSD(T) on a cluster and ωB97M-V on a cluster": {"on_each_member's_sign": {"agree": 2, "disagree": 0, "too_close_to_tell": 1}, "on_each_pair's_order": {"agree": 3, "disagree": 0}}, "all methods": {"on_each_member's_sign": {"agree": 2, "disagree": 0, "too_close_to_tell": 1}, "on_each_pair's_order": {"agree": 3, "disagree": 0}}, "HSE06-D3(BJ) against r²SCAN+rVV10": {"on_each_member's_sign": {"agree": 2, "disagree": 0, "too_close_to_tell": 1}, "on_each_pair's_order": {"agree": 3, "disagree": 0}, "mean_difference": 0.33, "mean_absolute_difference_as_percent_of_the_mean_size": 22.8, "mean_absolute_difference_in_changes_between_members_as_percent_of_their_mean_size": 7.3}, "rev-vdW-DF2 against r²SCAN+rVV10": {"on_each_member's_sign": {"agree": 2, "disagree": 0, "too_close_to_tell": 1}, "on_each_pair's_order": {"agree": 3, "disagree": 0}, "mean_difference": 0.237, "mean_absolute_difference_as_percent_of_the_mean_size": 16.3, "mean_absolute_difference_in_changes_between_members_as_percent_of_their_mean_size": 2.9}, "RPBE against r²SCAN+rVV10": {"on_each_member's_sign": {"agree": 2, "disagree": 0, "too_close_to_tell": 1}, "on_each_pair's_order": {"agree": 3, "disagree": 0}, "mean_difference": 1.21, "mean_absolute_difference_as_percent_of_the_mean_size": 83.7, "mean_absolute_difference_in_changes_between_members_as_percent_of_their_mean_size": 16.3}}}]}